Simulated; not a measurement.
{"material": "amorphous SiO₂/largely crystalline HfO₂ with an oxide layer of 50% C and 50% Ta", "family": "dipole layers between amorphous silica and largely crystalline hafnia", "design": {"dopant": "Ta", "codopant": "C", "share": 50}, "added_cations_1e14_per_cm2": {"C": 3.63, "Ta": 3.63}, "method": "Learned potentials made this structure. NEP89 quenched the two films, and PET-MAD relaxed them, and then, with every mass set to 25 u, melted the middle of the stack at 5000 K, held it at 3200 K for 4.5 ps, cooled it to 1400 K in 9 ps and then to 100 K, and relaxed it. r²SCAN at 500 eV (PAW, Γ point, dipole correction) then relaxed it for up to 12 steps, towards 0.12 eV/Å. Atoms tagged 0 stayed where the potentials put them, and those tagged 2 moved as one body. The undoped stacks' and crystalline oxides' values were calculated beforehand in the DFT code, with the same PAW files. A threshold shift is the vacuum step of a blank, which is the same stack with a layer of HfO₂, less this stack's. In trials with C alone, no chain of bonds joined the silica to the hafnia in 12 of 16 cells. The shift of such a cell is that of two separate faces with the oxide between them, and not of a bonded gate stack. About half of the carbon was free CO₂.", "check_against_measurements": "This method missed its check: for six elements, differences between mean shifts were 0.32 V off, where 0.25 was allowed and predicting no change gives 0.44. That supports a large change's direction, and not its size. The other quantities are unchecked.", "limits": "There is no silicon channel, gate metal or fixed charge, and the layer was put at the interface by hand. The potentials have no explicit long-range electrostatics. PET-MAD's energies favour large dipoles more than r²SCAN's do, so it probably exaggerates differences between layers. The slab's free faces can set its gap. The melt's height is fixed by an assumed volume for each oxide, which the added thickness mostly repeats.", "note": "This is one small glass. Its step scatters from glass to glass by 0.6 to 1.2 V, depending on the layer, so only the mean of many is a prediction. A state's shares are as the DFT code divides it among the atoms, and another division would give other shares.", "zero_of_the_shifts": "The blank only adds HfO₂ to HfO₂, which should shift nothing, yet its vacuum step lies 0.26 ± 0.05 V from that of the stack with no layer, for an unknown cause. So the zero of these shifts is unsure by about that much, and those from the blank were mostly more negative than the measured ones.", "threshold_shift_of_all_cells_V": {"mean": -0.28, "standard_error": 0.088, "cells": 122, "mean_from_the_stack_with_no_layer": -0.017}, "r2SCAN": {"vacuum_step_hafnia_less_silica_eV": -0.481, "slab_gap_eV": 4.117, "highest_filled_state_shares": {"O": 0.95, "Si": 0.0, "Hf": 0.05, "Ta": 0.0, "C": 0.0}, "lowest_empty_state_shares": {"O": 0.37, "Si": 0.0, "Hf": 0.08, "Ta": 0.54, "C": 0.02}, "threshold_shift_V": -0.525, "largest_force_left_eV_per_angstrom": 0.162, "dopants": {"C": {"effective_coordination_number": 2.0, "oxygen_bond_angstrom": 1.161, "share_of_its_oxygens_on_Si": 0.0, "share_of_its_oxygens_on_Hf": 0.12}, "Ta": {"effective_coordination_number": 5.42, "oxygen_bond_angstrom": 1.954, "share_of_its_oxygens_on_Si": 0.19, "share_of_its_oxygens_on_Hf": 0.86}}, "Si_O_Si_bridges": 46, "oxygens_on_one_Si": 4, "O_O_bonds": 0}, "structure_from_the_learned_potentials": {"cell_angstrom": [10.5, 10.5, 30.0], "elements": "O Si O Si O O O O O O Si O Si O O O O Si O Si O O O Si O O Si O O O O Si Si Si O O Si O Si O O O O O O O Si Si Si O Si O Si Si O Si O O O O Si O Si Si O O O O O O Si O O Hf O O Hf Hf Hf Hf O Hf O O Hf O Hf Hf Hf Hf O Hf O O O Hf O O Hf Hf O O O O O O O O O O O Hf Hf O O O O O Hf O Hf Hf O Hf Hf O O O Hf O O O O O O O Hf O O O O O O O Ta O C O O O O O C O O O Ta O O C O Ta O Ta C O O O O O", "tags": "01110011101001001010010001100110000011100011000111010000011110111111101121121222211212222111122112211222212212121121222121121112222112111112121111111111111111111111111111", "positions_angstrom": [[3.092, 1.121, 7.605], [0.335, 8.091, 11.488], [5.289, 5.818, 9.868], [5.974, 8.895, 10.931], [2.183, 6.984, 5.814], [3.866, 6.94, 7.855], [1.667, 2.116, 9.698], [0.153, 6.764, 10.567], [2.79, 0.723, 11.614], [9.058, 6.115, 8.523], [2.848, 9.812, 10.778], [5.565, 9.463, 7.447], [1.804, 0.98, 8.571], [8.312, 4.549, 10.412], [3.583, 2.873, 5.791], [0.832, 9.074, 6.453], [9.307, 2.185, 10.338], [8.568, 6.41, 7.013], [2.17, 10.088, 9.334], [7.041, 9.083, 8.009], [3.903, 4.361, 8.088], [0.235, 7.742, 13.055], [1.005, 6.893, 8.126], [4.42, 4.039, 6.574], [9.868, 6.897, 6.124], [6.038, 7.467, 11.712], [8.456, 9.707, 12.284], [9.535, 0.22, 5.445], [8.294, 2.97, 8.074], [0.631, 2.169, 12.18], [4.416, 9.336, 10.74], [8.001, 0.454, 5.977], [0.483, 0.132, 6.179], [3.167, 1.306, 6.0], [6.786, 10.088, 5.239], [8.024, 4.979, 6.39], [2.771, 5.041, 11.653], [6.466, 4.83, 12.118], [8.071, 4.676, 12.01], [7.524, 7.674, 7.255], [7.779, 2.079, 5.799], [0.487, 0.898, 7.626], [6.824, 8.789, 9.557], [7.537, 5.39, 17.311], [7.997, 10.326, 7.506], [5.934, 3.531, 6.781], [3.774, 6.914, 6.21], [9.121, 3.524, 9.415], [1.988, 2.108, 11.294], [1.85, 8.682, 11.367], [7.532, 3.424, 6.722], [4.109, 5.712, 12.259], [3.947, 5.738, 8.961], [5.308, 9.598, 5.85], [4.627, 8.132, 5.499], [0.841, 7.464, 6.602], [4.285, 0.281, 5.433], [2.552, 5.053, 18.064], [6.913, 9.914, 11.776], [9.565, 9.098, 11.226], [9.524, 2.08, 11.958], [4.343, 5.45, 5.746], [0.05, 6.013, 9.136], [5.5, 5.957, 11.486], [0.067, 4.348, 9.204], [8.627, 6.004, 12.785], [2.873, 3.421, 11.614], [2.718, 5.612, 10.091], [8.977, 0.707, 12.62], [1.712, 0.873, 5.368], [8.361, 7.098, 13.987], [8.739, 3.338, 12.659], [3.783, 3.101, 22.754], [2.61, 6.664, 16.926], [5.166, 4.929, 20.696], [8.984, 8.348, 24.708], [4.079, 6.698, 20.447], [10.28, 3.096, 24.337], [2.369, 8.349, 23.236], [5.032, 3.097, 24.338], [6.504, 10.097, 22.946], [6.621, 1.335, 19.461], [1.012, 5.611, 15.945], [9.033, 6.596, 22.751], [9.276, 10.057, 20.658], [8.983, 1.35, 24.708], [10.28, 6.596, 24.336], [10.282, 10.096, 24.337], [7.617, 1.347, 23.233], [6.719, 4.693, 19.285], [2.715, 8.369, 21.087], [4.085, 3.162, 20.613], [0.14, 2.934, 15.234], [9.032, 10.096, 22.751], [3.734, 8.35, 24.712], [1.436, 8.478, 19.379], [10.473, 1.274, 21.081], [3.734, 4.853, 24.712], [2.368, 4.85, 23.237], [6.787, 8.474, 19.308], [5.79, 0.447, 14.638], [0.924, 4.847, 24.759], [3.734, 1.35, 24.711], [8.984, 4.848, 24.709], [1.255, 6.599, 22.948], [6.987, 6.762, 14.792], [9.034, 3.097, 22.75], [6.177, 8.346, 24.756], [2.657, 4.809, 20.954], [6.506, 3.096, 22.948], [6.77, 1.373, 17.105], [5.032, 10.096, 24.338], [9.262, 3.008, 20.64], [7.957, 2.981, 19.123], [6.176, 1.346, 24.759], [10.442, 4.629, 20.916], [1.255, 3.097, 22.949], [1.255, 10.099, 22.948], [7.618, 4.847, 23.233], [7.93, 4.933, 20.917], [2.367, 1.348, 23.237], [9.603, 6.576, 20.698], [0.979, 6.486, 19.811], [7.617, 8.347, 23.233], [4.106, 10.055, 20.628], [4.103, 9.555, 13.877], [7.872, 1.341, 21.119], [3.783, 10.098, 22.753], [5.031, 6.596, 24.337], [6.504, 6.596, 22.946], [3.784, 6.6, 22.752], [3.225, 7.52, 18.718], [6.834, 8.326, 17.184], [0.926, 8.347, 24.76], [5.14, 1.369, 20.892], [2.61, 1.264, 21.186], [9.753, 6.439, 17.236], [5.47, 3.082, 19.036], [10.487, 8.435, 20.897], [0.926, 1.346, 24.761], [5.847, 6.577, 18.892], [6.176, 4.846, 24.759], [7.922, 8.366, 21.069], [5.251, 8.281, 20.78], [6.331, 6.672, 16.589], [9.549, 6.819, 15.1], [7.683, 1.139, 16.416], [1.629, 5.405, 12.761], [10.298, 4.896, 18.176], [2.598, 2.814, 19.266], [2.416, 7.437, 14.897], [0.239, 10.236, 19.124], [0.686, 2.181, 15.921], [7.988, 10.208, 19.13], [8.782, 7.157, 18.915], [4.525, 6.348, 16.367], [1.046, 6.481, 14.246], [3.723, 2.723, 15.167], [2.675, 10.272, 19.183], [4.944, 10.253, 14.252], [0.826, 7.742, 17.492], [1.376, 1.238, 19.702], [8.308, 8.653, 13.519], [1.314, 4.505, 19.368], [4.779, 3.199, 15.187], [8.581, 0.925, 15.738], [5.838, 3.671, 15.21], [1.225, 1.411, 16.604], [5.505, 10.109, 19.106], [0.234, 2.741, 19.154]]}, "structure_after_r2SCAN": {"cell_angstrom": [10.5, 10.5, 30.0], "elements": "O Si O Si O O O O O O Si O Si O O O O Si O Si O O O Si O O Si O O O O Si Si Si O O Si O Si O O O O O O O Si Si Si O Si O Si Si O Si O O O O Si O Si Si O O O O O O Si O O Hf O O Hf Hf Hf Hf O Hf O O Hf O Hf Hf Hf Hf O Hf O O O Hf O O Hf Hf O O O O O O O O O O O Hf Hf O O O O O Hf O Hf Hf O Hf Hf O O O Hf O O O O O O O Hf O O O O O O O Ta O C O O O O O C O O O Ta O O C O Ta O Ta C O O O O O", "tags": "01110011101001001010010001100110000011100011000111010000011110111111101121121222211212222111122112211222212212121121222121121112222112111112121111111111111111111111111111", "positions_angstrom": [[3.092, 1.121, 7.605], [0.406, 8.074, 11.455], [5.292, 5.816, 9.866], [6.012, 8.893, 10.927], [2.183, 6.984, 5.814], [3.866, 6.94, 7.855], [1.668, 2.106, 9.698], [0.169, 6.754, 10.543], [2.798, 0.687, 11.606], [9.058, 6.115, 8.523], [2.892, 9.797, 10.745], [5.565, 9.463, 7.447], [1.804, 0.98, 8.571], [8.311, 4.516, 10.377], [3.583, 2.873, 5.791], [0.832, 9.074, 6.453], [9.342, 2.168, 10.324], [8.568, 6.41, 7.013], [2.185, 10.087, 9.316], [7.041, 9.083, 8.009], [3.903, 4.361, 8.088], [0.347, 7.727, 13.016], [1.005, 6.893, 8.126], [4.42, 4.039, 6.574], [9.868, 6.897, 6.124], [6.036, 7.471, 11.706], [8.533, 9.694, 12.256], [9.535, 0.22, 5.445], [8.294, 2.97, 8.074], [0.67, 2.185, 12.172], [4.47, 9.368, 10.703], [8.001, 0.454, 5.977], [0.483, 0.132, 6.179], [3.167, 1.306, 6.0], [6.786, 10.088, 5.239], [8.024, 4.979, 6.39], [2.814, 4.975, 11.601], [6.524, 4.861, 12.116], [8.125, 4.679, 11.975], [7.524, 7.674, 7.255], [7.779, 2.079, 5.799], [0.487, 0.898, 7.626], [6.851, 8.771, 9.55], [8.019, 5.126, 17.033], [7.997, 10.326, 7.506], [5.934, 3.531, 6.781], [3.774, 6.914, 6.21], [9.139, 3.503, 9.402], [2.023, 2.084, 11.286], [1.933, 8.624, 11.301], [7.532, 3.424, 6.722], [4.125, 5.666, 12.239], [3.947, 5.738, 8.961], [5.308, 9.598, 5.85], [4.627, 8.132, 5.499], [0.841, 7.464, 6.602], [4.285, 0.281, 5.433], [2.758, 4.614, 17.633], [6.985, 9.897, 11.753], [9.654, 9.11, 11.199], [9.565, 2.078, 11.944], [4.343, 5.45, 5.746], [0.052, 6.004, 9.125], [5.522, 5.955, 11.486], [0.073, 4.339, 9.176], [8.784, 6.001, 12.657], [2.97, 3.361, 11.56], [2.722, 5.59, 10.066], [9.028, 0.701, 12.605], [1.712, 0.873, 5.368], [8.527, 7.057, 13.9], [8.776, 3.334, 12.634], [4.404, 2.769, 22.496], [2.913, 6.32, 16.695], [5.795, 4.606, 20.451], [9.604, 8.015, 24.45], [4.635, 6.365, 20.2], [10.901, 2.764, 24.079], [2.99, 8.017, 22.978], [5.653, 2.765, 24.08], [7.125, 9.765, 22.688], [7.207, 1.009, 19.213], [1.092, 5.312, 15.734], [9.653, 6.264, 22.493], [9.848, 9.726, 20.398], [9.604, 1.017, 24.45], [10.901, 6.264, 24.078], [10.902, 9.764, 24.079], [8.238, 1.015, 22.975], [7.304, 4.357, 19.018], [3.31, 8.041, 20.832], [4.716, 2.837, 20.378], [0.84, 2.322, 15.448], [9.653, 9.763, 22.493], [4.355, 8.018, 24.454], [1.982, 8.146, 19.162], [11.084, 0.974, 20.792], [4.355, 4.521, 24.455], [2.989, 4.518, 22.979], [7.348, 8.166, 19.085], [6.023, 0.684, 14.363], [1.545, 4.515, 24.501], [4.355, 1.018, 24.453], [9.604, 4.516, 24.451], [1.876, 6.267, 22.69], [7.171, 6.584, 14.634], [9.655, 2.765, 22.492], [6.798, 8.014, 24.499], [3.301, 4.504, 20.682], [7.126, 2.764, 22.69], [7.419, 0.915, 16.826], [5.652, 9.764, 24.08], [9.849, 2.705, 20.371], [8.523, 2.652, 18.849], [6.797, 1.014, 24.501], [11.095, 4.245, 20.826], [1.875, 2.765, 22.691], [1.876, 9.767, 22.69], [8.239, 4.515, 22.975], [8.55, 4.587, 20.641], [2.988, 1.016, 22.979], [10.197, 6.154, 20.406], [1.638, 6.14, 19.698], [8.238, 8.015, 22.976], [4.682, 9.736, 20.383], [4.521, 9.501, 13.804], [8.491, 1.023, 20.845], [4.404, 9.766, 22.495], [5.652, 6.264, 24.079], [7.125, 6.264, 22.688], [4.404, 6.268, 22.495], [3.695, 7.088, 18.44], [7.204, 8.054, 16.959], [1.546, 8.015, 24.503], [5.755, 1.059, 20.655], [3.214, 0.908, 20.909], [10.032, 6.09, 17.097], [6.043, 2.763, 18.759], [11.011, 8.069, 20.609], [1.546, 1.014, 24.503], [6.309, 6.223, 18.597], [6.797, 4.514, 24.501], [8.45, 8.139, 20.852], [5.812, 7.938, 20.5], [6.635, 6.389, 16.471], [9.72, 6.772, 15.008], [8.358, 0.45, 16.303], [1.595, 5.289, 12.616], [10.557, 4.784, 18.403], [3.19, 2.534, 19.086], [2.581, 7.184, 14.756], [0.804, 9.914, 18.878], [1.476, 1.696, 16.177], [8.556, 9.884, 18.856], [9.159, 6.933, 18.737], [4.836, 6.059, 16.141], [1.113, 6.35, 14.137], [3.975, 3.038, 14.88], [3.246, 9.908, 18.943], [5.273, 10.341, 14.082], [1.198, 7.371, 17.376], [1.966, 0.914, 19.426], [8.397, 8.625, 13.474], [1.887, 4.183, 19.228], [5.086, 3.335, 15.042], [9.278, 0.032, 15.753], [6.199, 3.625, 15.205], [2.13, 1.034, 16.888], [6.064, 9.813, 18.873], [0.817, 2.47, 18.87]]}, "run_times": ["melt and quench of 2 cells with the learned potential PET-MAD, 64 runs (170 atoms): 2,721 to 7,234 s each on 4 vCPUs (AMD EPYC, Intel Xeon).", "r²SCAN relaxation, 125 runs (170 atoms): 143 to 1,451 s each on 16 vCPUs (AMD EPYC, Intel Xeon).", "HSE06 single point, 4 runs (170 atoms): 526 to 774 s each on 16 vCPUs (AMD EPYC, Intel Xeon)."]}